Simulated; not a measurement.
{"formula": "MgIrPdZn", "space_group": "F-43m", "property": "orbital make-up of the electronic states", "method": {"name": "r²SCAN, with Löwdin's projections of the states", "program": "our DFT code", "known_error": "In our tests on 61 crystals, our DFT code and VASP agreed within 0.05 eV on a centre and 1 point on a share nine times in ten, but another choice of orbitals often changes a share by 10 to 60% of itself, and typically moves a centre by 0.1 eV, or by 0.3 for an early metal's d and 0.7 for a metal's p."}, "notes": ["Our DFT code projects the states on free atoms' orbitals, made orthogonal by Löwdin's method, and our own script averages over energy, so counts and shares are approximate.", "A shell's centre is the mean energy of the middle 80% of its filled states, over all its element's atoms, and its marks are the means around their 10% and 90% points. Its count includes its share of the bonds, so a formally empty shell has one too.", "In our tests against measurement (in arXiv:1505.05245 and arXiv:2007.11150), r²SCAN put the d states of Zn and Cd 1.6 to 3.2 eV too high.", "Energies are from the Fermi level, and states are counted down to −12 eV, or −17 for Zn 3d. A shell may have gaps between its marks, so its centre is a mean and needn't be a level. Weight in a distant band can pull a mark far out, and the centre too.", "Densities of states are of both spins, and are converged to about 5%, except beside narrow peaks and in dips. Those at the Fermi level are averaged over about 0.1 eV, so beside a steep edge they take in its tail.", "The rest of the states lies in shells that aren't named, such as most elements' outer s, or in no orbital, as between the atoms. Most metals' empty p shells aren't projected on, so their neighbours' counts and shares take in part of that weight.", "These states are calculated without spin–orbit coupling, which would split Ir 5d."], "values": {"filled_shells": {"Ir 5d": {"electrons_per_atom": 8.7, "centre_eV": -1.99, "lower_mark_eV": -4.4, "upper_mark_eV": -0.8}, "Pd 4d": {"electrons_per_atom": 9.5, "centre_eV": -3.11, "lower_mark_eV": -4.8, "upper_mark_eV": -1.4}, "Zn 3d": {"electrons_per_atom": 10.0, "centre_eV": -6.85, "lower_mark_eV": -7.0, "upper_mark_eV": -6.0}}, "states_at_the_fermi_level_per_eV_per_atom": 0.32, "mean_states_per_eV_per_atom_in_ranges_from_the_fermi_level": {"−1.5 to 0 eV": 0.94, "−0.3 to 0 eV": 0.37, "0 to 0.3 eV": 0.24, "0 to 1.5 eV": 0.25}, "shares_at_the_fermi_level_percent": {"Ir 5d": 49, "Pd 4d": 19, "Zn 3d": 1, "the rest": 31}, "states_at_the_fermi_level_per_eV_per_atom_of_its_element": {"Ir 5d": 0.64, "Pd 4d": 0.25, "Zn 3d": 0.011}}, "structure": {"cell": {"a": 6.111}, "sites": [["Mg", "4a", 0, 0, 0], ["Ir", "4c", 0.25, 0.25, 0.25], ["Pd", "4d", 0.75, 0.75, 0.75], ["Zn", "4b", 0.5, 0.5, 0.5]], "relaxed_in": "r²SCAN", "starting_structure": "a calculated one from the Alexandria database"}, "ground_state": {"method": "r²SCAN", "program": "our DFT code", "energy_above_hull_meV_per_atom": 50, "magnetic_order": "none"}, "notes_on_the_results": {"notes": ["Within 1.5 eV of the Fermi level the density of states, per eV and atom and averaged over about 0.1 eV, is highest (2.39) at −1.25 eV. It stays above half of that from −1.38 to −0.98 eV. Within 1.5 eV of the Fermi level it is lowest (0.14) at +0.40 eV."]}, "run_times": {"this_property": ["Our DFT code, r²SCAN single point with density of states (4 atoms, 10×10×10 k-mesh, 19×19×19 k-mesh for the density of states): 26 s on 4 vCPUs (Intel Xeon)."]}}